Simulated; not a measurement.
{"formula": "Pd7AgSb2", "space_group": "I4/mmm", "property": "plasma frequency and Fermi velocity", "method": {"name": "r²SCAN", "program": "The DFT code and BoltzTraP2 26.3.1", "known_error": "In our tests on 28 metals, its plasma frequencies missed the measured ones by 13% in the median and were mostly too high, most of all in the magnets Fe and FeSn, at 1.7 and 2.6 times the measured."}, "notes": ["BoltzTraP2 interpolated the bands from 741 irreducible k-points. The sums over the Fermi surface are at 300 K, without spin–orbit coupling. The plasma frequency is Drude's, unscreened. All electrons are taken to have one mean free path λ, which isn't calculated. Correlations that make electrons heavier are left out."], "structure": {"cell": {"a": 4.02, "c": 21.909}, "sites": [["Pd", "2a", 0, 0, 0], ["Pd", "4d", 0, 0.5, 0.25], ["Pd", "8g", 0, 0.5, 0.0907], ["Ag", "2b", 0, 0, 0.5], ["Sb", "4e", 0, 0, 0.1678]], "relaxed_in": "r²SCAN", "starting_structure": "a calculated one from the Alexandria database"}, "values": {"plasma_frequency_eV": 4.98, "rms_fermi_velocity_1e5_m_per_s": 7.04, "resistivity_times_mean_free_path_1e-16_ohm_m2": 15.0, "lowest_plasma_frequency_eV": 4.58, "highest_plasma_frequency_eV": 5.69, "resistivity_times_mean_free_path_along_best_axis_1e-16_ohm_m2": 12.1, "resistivity_times_mean_free_path_along_worst_axis_1e-16_ohm_m2": 17.2}, "ground_state": {"method": "r²SCAN", "program": "dft", "energy_above_hull_meV_per_atom": 76, "magnetic_order": "none"}, "notes_on_the_results": {"notes": ["The plasma frequency is 4.58 eV in the ab plane and 5.69 along c, with a root mean square of 4.98. On their own k-mesh, these sums have 0.34 states per eV and atom at the Fermi level.", "The resistivity times λ is 17.2 × 10⁻¹⁶ Ω m² in the ab plane and 12.1 along c, with a harmonic mean of 15.0."]}, "run_times": {"this_property": ["r²SCAN single point with band energies (10 atoms, 256 k-points, bands at 60 k-points): 29 s on 4 vCPUs (Intel Xeon).", "r²SCAN single point with band energies, 6 runs (10 atoms, 256 k-points): from 15 s (bands at 119 k-points) to 30 s (bands at 320 k-points) on 16 vCPUs (Intel Xeon), summing to 2.4 min.", "BoltzTraP2, band interpolation and Boltzmann transport, 4 runs (10 atoms, 7 bands): from 10 s (60 irreducible k-points) to 12 s (741 irreducible k-points) on 4 vCPUs (Intel Xeon), summing to 43 s.", "Together these used 43 vCPU-minutes."]}}